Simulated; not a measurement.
{"material": "P-3m1 Ta₂C(0001) on I4/mmm TaNi₂(001)", "family": "joints between two conductors", "design": {"substrate": "TaNi2", "film": "Ta2C", "fit": 1}, "method": "One abrupt interface between two stoichiometric slabs in vacuum, at 0 K, with the film strained to the substrate. Each crystal was relaxed beforehand in r²SCAN+rVV10 in VASP. The learned potential PET-MAD ranked its faces and endings, and with D3 chose the arrangement, and but for a ferromagnet set the film's thinning and inner displacements and each slab's far face, which DFT holds as they are. r²SCAN+rVV10 in our DFT code (PAW, 480 eV, dipole correction) relaxed up to 6 Å on each side of the interface, and the same atoms of each slab alone, for up to three pairs of endings. The values are those of the pair with the highest work of separation less what its two cuts cost in the potential.", "check_against_measurements": {"summary": "The works were compared with published values for 30 pairs. The 6 pairs of solid elements, whose values rest on estimated surface energies, were 0.27 J/m² off (root mean square), but the 24 of a metal on a carbide, nitride or boride, mostly measured as liquid drops and then raised by 28% (the median by which the solid metals' calculated surface energies exceed their liquids' measured surface tensions), were 1.3 J/m² too high on average, and their differences hardly beat predicting none (1.15 against 1.26 J/m²). The work functions of 41 faces, nearly all of elements, were 0.31 eV off, and 0.11 eV too low on average. Works between other compounds, and the distance, are unchecked. About a fifth of the library was added after this comparison: most of its magnets, ordered alloys and semimetals, every crystal of over 24 atoms, and those with Pr, Nd or a noble gas.", "properties": {"work of separation": {"bar": "missed, with an error in a change of 1.18 J/m², against a bar of 0.45 and 1.44 for predicting no change", "least_change_taken_as_resolved": "1.45 J/m²"}, "contact potential": {"bar": "missed, with an error in a change of 0.41 eV, against a bar of 0.30 and 0.82 for predicting no change", "least_change_taken_as_resolved": "0.45 eV"}}}, "warnings": ["Nothing tests whether the two crystals would react, or whether this interface could be grown. Other faces, endings or oxygen contents can give very different values."], "substrate": {"formula": "TaNi2", "space_group": "I4/mmm", "lattice_lengths_A": [3.135, 3.135, 7.807], "face": "(001)", "cells_in_the_ending": 1, "outer_planes_before_relaxing": "Ni, Ta at 1.3 Å, Ni at 2.6 Å", "bare_work_function_eV": 5.23}, "film": {"formula": "Ta2C", "space_group": "P-3m1", "lattice_lengths_A": [3.103, 3.103, 4.935], "face": "(0001)", "cells_in_the_ending": 1, "outer_planes_before_relaxing": "Ta, C at 1.3 Å, Ta at 2.5 Å", "bare_work_function_eV": 5.06}, "fit": "6 cells of Ta₂C(0001) on 5 of TaNi₂(001), with [11-20] along [010], in 49.1 Å² and 99 atoms; the film is strained by +1.0% and −2.8% in the plane and +0.8% along its normal", "values": {"work_of_separation_J_per_m2": 5.38, "shortest_distance_across_A": 2.35, "contact_potential_eV": -0.18}, "standard_errors": {}, "definitions": {"work_of_separation_J_per_m2": "The energy to part the interface into two relaxed slabs, with the film still strained.", "shortest_distance_across_A": "The shortest distance between an atom of the substrate and one of the film.", "contact_potential_eV": "The film's work function less the substrate's, on the bare faces that join."}, "search": ["the learned potential PET-MAD, with D3's dispersion, relaxed 32 placings, and has a work of separation of 5.72 J/m² for this one", "TaNi₂ ends, before relaxing and in one cell of its face, in Ni, Ta at 1.3 Å, Ni at 2.6 Å", "Ta₂C ends, before relaxing and in one cell of its face, in Ta, C at 1.3 Å, Ta at 2.5 Å"], "other_endings": [], "bonding": "shortest distance across 2.35 Å (Ta–Ni, the film's atom first); contacts within 1.17 times their covalent radii and 0.7 Å of both atoms' shortest: Ta–Ni 28.5 per nm² at 2.35–2.96 Å, Ta–Ta 2.0 per nm² at 3.37 Å", "structure": {"cell_A": [[3.135, 0.0, 0.0], [0.0, 15.674, 0.0], [0.0, 0.0, 38.4]], "symbols": "Ni Ta Ni Ni Ta Ni Ni Ta Ni Ni Ta Ni Ni Ta Ni Ni Ta Ni Ni Ta Ni Ni Ta Ni Ni Ta Ni Ni Ta Ni Ni Ta Ni Ni Ta Ni Ni Ta Ni Ni Ta Ni Ni Ta Ni Ta C Ta Ta C Ta Ta C Ta Ta C Ta Ta C Ta Ta C Ta Ta C Ta Ta C Ta Ta C Ta Ta C Ta Ta C Ta Ta C Ta Ta C Ta Ta C Ta Ta C Ta Ta C Ta Ta C Ta Ta C Ta", "substrate_atoms": 45, "positions_from_the_learned_potential_A": [[1.56, 1.57, 6.84], [3.13, 15.67, 8.07], [1.57, 1.57, 9.42], [3.13, 0.0, 10.69], [1.57, 1.57, 11.99], [3.13, 3.13, 13.27], [1.57, 1.72, 14.58], [0.0, 0.06, 15.69], [1.57, 1.39, 17.11], [1.56, 4.7, 6.84], [3.13, 3.13, 8.07], [1.57, 4.7, 9.42], [3.13, 3.14, 10.69], [1.57, 4.7, 11.99], [3.13, 6.27, 13.25], [1.57, 4.54, 14.58], [3.13, 3.13, 16.08], [1.57, 4.86, 17.08], [1.56, 7.84, 6.84], [3.13, 6.27, 8.07], [1.57, 7.84, 9.42], [3.13, 6.27, 10.69], [1.57, 7.84, 11.99], [0.0, 9.46, 13.33], [1.57, 7.95, 14.61], [0.0, 6.2, 15.69], [1.57, 7.35, 17.11], [1.56, 10.97, 6.84], [3.13, 9.4, 8.07], [1.57, 10.97, 9.42], [3.13, 9.41, 10.69], [1.57, 10.97, 11.99], [0.0, 12.48, 13.33], [1.57, 10.97, 14.75], [3.13, 9.34, 16.15], [1.56, 10.98, 17.26], [1.56, 14.1, 6.84], [3.13, 12.54, 8.07], [1.57, 14.11, 9.42], [3.13, 12.54, 10.69], [1.57, 14.11, 11.99], [3.13, 0.0, 13.25], [1.57, 14.0, 14.6], [0.0, 12.61, 16.13], [1.57, 14.56, 17.09], [1.56, 1.48, 31.56], [3.13, 2.35, 30.28], [3.13, 0.6, 29.01], [1.56, 1.44, 26.59], [3.13, 2.31, 25.32], [3.13, 0.57, 24.06], [1.56, 1.41, 21.57], [3.13, 2.25, 20.27], [3.13, 0.44, 19.03], [3.13, 14.54, 31.56], [1.56, 15.41, 30.28], [1.56, 13.66, 29.01], [3.13, 14.51, 26.59], [1.56, 15.37, 25.32], [1.56, 13.63, 24.06], [3.13, 14.5, 21.63], [1.56, 15.3, 20.34], [1.56, 13.46, 19.18], [1.56, 11.93, 31.56], [3.13, 12.8, 30.28], [3.13, 11.05, 29.01], [1.56, 11.89, 26.59], [3.13, 12.76, 25.32], [3.13, 11.02, 24.06], [1.56, 11.87, 21.71], [3.13, 12.71, 20.46], [3.13, 10.96, 19.22], [3.13, 9.32, 31.56], [1.56, 10.19, 30.28], [1.56, 8.44, 29.01], [3.13, 9.28, 26.59], [1.56, 10.15, 25.32], [1.56, 8.4, 24.06], [3.13, 9.22, 21.71], [1.56, 10.13, 20.51], [1.56, 8.48, 19.16], [1.56, 6.7, 31.56], [3.13, 7.58, 30.28], [3.13, 5.83, 29.01], [1.56, 6.67, 26.59], [3.13, 7.54, 25.32], [3.13, 5.79, 24.06], [1.56, 6.62, 21.6], [3.13, 7.53, 20.36], [3.13, 5.8, 19.03], [3.13, 4.09, 31.56], [1.56, 4.96, 30.28], [1.56, 3.21, 29.01], [3.13, 4.06, 26.59], [1.56, 4.93, 25.32], [1.56, 3.18, 24.06], [3.13, 4.02, 21.56], [1.56, 4.9, 20.31], [1.56, 3.13, 19.05]], "relaxed_positions_A": [[1.56, 1.57, 6.84], [3.13, 15.67, 8.07], [1.57, 1.57, 9.42], [3.13, 0.0, 10.69], [1.57, 1.57, 11.99], [3.13, 3.13, 13.28], [1.57, 1.7, 14.58], [-0.0, 0.06, 15.69], [1.57, 1.39, 17.1], [1.56, 4.7, 6.84], [3.13, 3.13, 8.07], [1.57, 4.7, 9.42], [3.13, 3.14, 10.69], [1.57, 4.7, 11.99], [3.13, 6.28, 13.25], [1.57, 4.56, 14.56], [3.13, 3.14, 16.06], [1.57, 4.84, 17.07], [1.56, 7.84, 6.84], [3.13, 6.27, 8.07], [1.57, 7.84, 9.42], [3.13, 6.27, 10.69], [1.57, 7.84, 11.99], [-0.0, 9.45, 13.34], [1.57, 7.96, 14.62], [0.0, 6.21, 15.68], [1.57, 7.32, 17.1], [1.56, 10.97, 6.84], [3.13, 9.4, 8.07], [1.57, 10.97, 9.42], [3.13, 9.41, 10.69], [1.57, 10.97, 11.99], [-0.0, 12.49, 13.34], [1.57, 10.95, 14.76], [3.13, 9.35, 16.16], [1.57, 11.0, 17.24], [1.56, 14.1, 6.84], [3.13, 12.54, 8.07], [1.57, 14.11, 9.42], [3.13, 12.54, 10.69], [1.57, 14.11, 11.99], [3.13, -0.0, 13.26], [1.57, 14.0, 14.59], [-0.0, 12.6, 16.08], [1.57, 14.56, 17.07], [1.57, 1.48, 31.57], [3.14, 2.36, 30.29], [3.13, 0.61, 29.02], [1.57, 1.45, 26.6], [3.13, 2.32, 25.34], [3.13, 0.57, 24.07], [1.56, 1.41, 21.56], [3.13, 2.25, 20.29], [3.13, 0.46, 19.02], [3.14, 14.55, 31.57], [1.57, 15.42, 30.29], [1.57, 13.67, 29.02], [3.13, 14.51, 26.6], [1.56, 15.38, 25.34], [1.56, 13.64, 24.07], [3.13, 14.49, 21.61], [1.56, 15.3, 20.33], [1.56, 13.45, 19.16], [1.57, 11.93, 31.57], [3.14, 12.81, 30.29], [3.13, 11.06, 29.02], [1.57, 11.9, 26.6], [3.13, 12.77, 25.34], [3.13, 11.02, 24.07], [1.56, 11.88, 21.69], [3.13, 12.71, 20.45], [3.13, 10.95, 19.22], [3.14, 9.32, 31.57], [1.57, 10.19, 30.29], [1.57, 8.44, 29.02], [3.13, 9.29, 26.6], [1.56, 10.16, 25.34], [1.56, 8.41, 24.07], [3.13, 9.23, 21.69], [1.56, 10.12, 20.5], [1.56, 8.49, 19.14], [1.57, 6.71, 31.57], [3.14, 7.58, 30.29], [3.13, 5.83, 29.02], [1.57, 6.68, 26.6], [3.13, 7.54, 25.34], [3.13, 5.8, 24.07], [1.56, 6.63, 21.59], [3.13, 7.53, 20.35], [3.13, 5.79, 19.03], [3.14, 4.1, 31.57], [1.57, 4.97, 30.29], [1.57, 3.22, 29.02], [3.13, 4.06, 26.6], [1.56, 4.93, 25.34], [1.56, 3.19, 24.07], [3.13, 4.03, 21.57], [1.56, 4.9, 20.31], [1.56, 3.13, 19.05]], "largest_force_eV_per_A": 0.043}, "run_times": ["structure search with the learned potential PET-MAD and D3 (99 atoms): 114 s on 16 vCPUs (AMD EPYC).", "r²SCAN+rVV10 relaxation of a slab in our DFT code, 3 runs (45 to 99 atoms): 53 to 320 s each on 16 vCPUs (AMD EPYC, Intel Xeon).", "r²SCAN+rVV10 single point of a slab in our DFT code, 3 runs (45 to 99 atoms): 42 to 188 s each on 16 vCPUs (AMD EPYC, Intel Xeon)."]}